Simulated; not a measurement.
{"subject": "Diffusion of S in place of Ni, with one Ni vacancy, along the Σ3 (112)[1-10] symmetric tilt boundary of NiAl (CsCl type)", "series": ["Vacancies, alone or with a guest, diffusing along the Σ3 (112)[1-10] symmetric tilt boundary of NiAl (CsCl type), in which the moving element changes", "Diffusion of S in place of Ni, with one Ni vacancy, along grain boundaries of NiAl (CsCl type), in which the boundary changes"], "method": "Plane-wave PAW r²SCAN, at a cutoff of 480 eV, with no spin–orbit coupling, zero-point energy, tunnelling or entropy. The periodic cell has 176 sites and one defect, 9.5 Å from its images. Its size is fixed, as are the atoms at its second boundary, 13.0 Å away. The perfect crystal's cell has 128 sites, and meshes that are about as dense. A learned potential proposed the defect's forms and the hops between them, some of several atoms at once, within about 4.5 Å of the boundary. An optimiser of ours then relaxed on r²SCAN's forces the forms that might be lowest, and the forms and saddles of the lowest routes, aiming at 0.03 eV/Å, on 5 k-points and with a Gaussian smearing of 0.25 eV. Those runs had no spin. It passed by those of the host's hops that the potential, corrected by the case's DFT results, put about 0.3 eV or more under their route's top. For some lesser hop it found only a path that stays under the route's top, and no saddle. Hops in which atoms pass from site to site in a ring round the cell, or that take an antisite about half its width from the rest of the defect, were left out. Each relaxed hop was traced from end to end, in steps that move no atom by more than about 1 Å, so a short one may have no points but its ends and its top. No frequencies were calculated. Each energy is a single point on 29 k-points, with a search for lower electronic states, extrapolated from a smearing of 0.15 eV. There the program solves a few k-points and interpolates to the rest, and the search's trials take a coarser mesh. The other methods are such single points on r²SCAN's deciding structures, on 29 k-points, scaled to their own volume of NiAl: PBEsol (360 eV, lengths × 0.9993) and RPBE (360 eV, lengths × 1.0186). Lengths, charges and moments are r²SCAN's. A route is a chain of hops that carries S on without end, at least partly along the named direction, and its migration barrier is its highest point over that defect's lowest form. A guest and its vacancy or extra atom travel together, within about half the cell's width, so routes on which they part are left out. Of the host's atoms only Ni was sent from site to site, so forms and routes with antisites weren't sought, though any that turned up count. They could raise or lower the barrier. Each migration barrier counts from the lowest state in its own cell, so where the boundary binds the mover it can have a higher one than the crystal and still carry more.", "known_errors": "In random cases without a gap, a second search, twice as hard and on another potential, changed the easiest direction's value by 0.03 eV on average (2% of the mean value), and by over 0.1 eV in 4 of 32, and the other direction's by 0.02 eV on average (1% of the mean value), and by over 0.1 eV in 3 of 32. In tests, mostly of metals' grain boundaries, a new search in a cell of about twice the area changed the easiest direction's value by 0.15 eV on average (8% of the mean value), and by over 0.1 eV in 7 of 12, and the other direction's by 0.13 eV on average (6% of the mean value), and by over 0.1 eV in 3 of 11. One ordered boundary or interface at 0 K isn't a real one, which is more disordered and has many routes. ", "lab_check": "Too few measurements could be compared to pass or fail our migration barriers in conducting compounds. The mean error of r²SCAN was 1.56 eV for 3 loosely measured activation energies of guests in films of TiN (205% of their size, with all of ours too high). Such measurements disagree widely, and a film may have open gaps between its grains.", "clean_boundary": {"method": "r²SCAN", "crystal": "CsCl type", "sigma": 3, "disorientation_deg": 60.0, "energy_J_m2": 0.427, "excess_volume_A": 0.12, "roomiest_hole_radius_A": 1.81, "roomiest_hole_radius_in_the_bulk_A": 1.6, "repeat_in_coincidence_cells": 1, "found_by": "A search of 1,011 trials on interatomic potentials, ranked by the learned PET-MAD, varied the grains' slide, the boundary's number of atoms and its repeat, at the crystal's composition. r²SCAN relaxed the lowest candidates, and this is the lowest of those that ended soundly, or the simplest that ties with it."}, "doubts": ["Some of these results are doubtful; see the notes after them."], "in_the_perfect_crystal": [{"defect": "S in place of Ni, with one Ni vacancy", "searched": {"PET-MAD": {"starts": 20, "forms": 8, "paths": 120}, "r²SCAN": {"forms": 2, "paths": 4, "further_tops_looked_at": 3}}, "forms": [{"form": "A", "S": {"neighbours_A": {"Al": [2.38, 2.38, 2.38, 2.38]}, "next_atom_beyond_those_A": 2.77, "Voronoi_volume_A3": 13.5, "from_the_nearest_Ni_site_A": 0.43, "Bader_charge_e": -1.9}, "emptiest_Ni_site_before_it_was_emptied": {"neighbours_A": {"Al": [2.48, 2.48, 2.48, 2.48, 2.48, 2.48, 2.48, 2.48], "Ni": [2.86, 2.86, 2.86, 2.86, 2.86, 2.86]}, "next_atom_beyond_those_A": 4.05, "Voronoi_volume_A3": 11.7}, "nearest_atom_to_that_site_now_A": 2.42, "S_to_that_A": 2.44, "over_the_lowest_form_eV": {"r²SCAN": 0.0}}, {"form": "B", "S": {"neighbours_A": {"Al": [2.42, 2.44, 2.54, 2.54, 2.56, 2.57, 2.71, 2.74], "Ni": [2.79, 2.8, 2.92, 2.97, 3.1, 3.11]}, "next_atom_beyond_those_A": 3.83, "Voronoi_volume_A3": 12.8, "from_the_nearest_Ni_site_A": 0.22, "Bader_charge_e": -1.77}, "emptiest_Ni_site_before_it_was_emptied": {"neighbours_A": {"Al": [2.48, 2.48, 2.48, 2.48, 2.48, 2.48, 2.48, 2.48], "Ni": [2.86, 2.86, 2.86, 2.86, 2.86, 2.86]}, "next_atom_beyond_those_A": 4.05, "Voronoi_volume_A3": 11.7}, "nearest_atom_to_that_site_now_A": 2.36, "S_to_that_A": 4.27, "over_the_lowest_form_eV": {"r²SCAN": 0.31}}], "main_hops": [{"hop": 1, "between_forms": ["A", "A"], "atoms_that_move_A": [["S", 2.01]], "S_at_the_top": {"neighbours_A": {"Al": [2.23, 2.23, 2.23, 2.24]}, "next_atom_beyond_those_A": 3.3, "Voronoi_volume_A3": 15.5, "Bader_charge_e": -1.84}, "top_over_its_two_ends_eV": {"r²SCAN": [0.7, 0.7]}, "top_over_the_lowest_form_eV": {"r²SCAN": 0.7}}, {"hop": 2, "between_forms": ["B", "A"], "atoms_that_move_A": [["Ni", 2.94]], "Ni_at_the_top": {"neighbours_A": {"S": [2.22], "Al": [2.23, 2.26, 2.31, 2.35]}, "next_atom_beyond_those_A": 2.95, "Voronoi_volume_A3": 14.7}, "top_over_its_two_ends_eV": {"r²SCAN": [2.37, 2.67]}, "top_over_the_lowest_form_eV": {"r²SCAN": 2.67}}], "lowest_route_in_any_direction": {"hops_in_a_repeat": 7, "repeat_A": 2.86, "highest_hop": 2, "migration_barrier_eV": {"r²SCAN": 2.67, "PBEsol": 2.5, "RPBE": 2.31}}}], "at_the_boundary": [{"defect": "S in place of Ni, with one Ni vacancy", "searched": {"PET-MAD": {"starts": 76, "forms": 89, "paths": 940}, "r²SCAN": {"forms": 28, "paths": 26, "further_tops_looked_at": 12}}, "forms": [{"form": "A", "S": {"height_A": 0.0, "neighbours_A": {"Ni": [2.35, 2.36], "Al": [2.36, 2.36, 2.6, 2.6]}, "next_atom_beyond_those_A": 3.15, "Voronoi_volume_A3": 15.3, "from_the_nearest_Ni_site_A": 1.39}, "emptiest_Ni_site_before_it_was_emptied": {"height_A": 1.26, "neighbours_A": {"Al": [2.45, 2.45, 2.45, 2.46, 2.51, 2.54, 2.54], "Ni": [2.52, 2.82, 2.85, 2.85, 2.88, 2.88]}, "next_atom_beyond_those_A": 3.54, "Voronoi_volume_A3": 12.0}, "nearest_atom_to_that_site_now_A": 1.39, "S_to_that_A": 1.39, "over_the_lowest_form_eV": {"r²SCAN": 0.0}}, {"form": "B", "S": {"height_A": 0.41, "neighbours_A": {"Ni": [2.1, 2.41], "Al": [2.25, 2.44, 2.64, 2.7]}, "next_atom_beyond_those_A": 2.8, "Voronoi_volume_A3": 14.4, "from_the_nearest_Ni_site_A": 1.11}, "emptiest_Ni_site_before_it_was_emptied": {"height_A": 0.0, "neighbours_A": {"Al": [2.48, 2.48, 2.52, 2.52, 2.55, 2.55, 2.55, 2.55], "Ni": [2.88, 2.88, 2.88, 2.88, 2.89, 2.89]}, "next_atom_beyond_those_A": 4.04, "Voronoi_volume_A3": 12.3}, "nearest_atom_to_that_site_now_A": 2.22, "S_to_that_A": 2.22, "over_the_lowest_form_eV": {"r²SCAN": 0.85}}, {"form": "C", "S": {"height_A": 0.59, "neighbours_A": {"Ni": [2.11, 2.41, 2.48], "Al": [2.31, 2.55, 2.65, 2.72]}, "next_atom_beyond_those_A": 2.78, "Voronoi_volume_A3": 12.9, "from_the_nearest_Ni_site_A": 0.81}, "emptiest_Ni_site_before_it_was_emptied": {"height_A": 2.35, "neighbours_A": {"Al": [2.43, 2.43, 2.47, 2.49, 2.49, 2.5, 2.5, 2.52], "Ni": [2.85, 2.85, 2.89, 2.89, 2.9, 2.9]}, "next_atom_beyond_those_A": 4.01, "Voronoi_volume_A3": 11.8}, "nearest_atom_to_that_site_now_A": 2.25, "S_to_that_A": 4.58, "over_the_lowest_form_eV": {"r²SCAN": 0.9}}, {"form": "D", "S": {"height_A": 0.5, "neighbours_A": {"Ni": [2.1, 2.36, 2.46], "Al": [2.28, 2.55, 2.68, 2.7, 2.73, 2.85]}, "next_atom_beyond_those_A": 3.15, "Voronoi_volume_A3": 12.8, "from_the_nearest_Ni_site_A": 0.94}, "emptiest_Ni_site_before_it_was_emptied": {"height_A": 1.26, "neighbours_A": {"Al": [2.45, 2.45, 2.45, 2.46, 2.51, 2.54, 2.54], "Ni": [2.52, 2.82, 2.85, 2.85, 2.88, 2.88]}, "next_atom_beyond_those_A": 3.54, "Voronoi_volume_A3": 12.0}, "nearest_atom_to_that_site_now_A": 2.28, "S_to_that_A": 4.25, "over_the_lowest_form_eV": {"r²SCAN": 1.02}}, {"form": "E", "S": {"height_A": 0.41, "neighbours_A": {"Al": [2.37, 2.39, 2.39, 2.39]}, "next_atom_beyond_those_A": 2.74, "Voronoi_volume_A3": 14.1, "from_the_nearest_Ni_site_A": 0.52}, "emptiest_Ni_site_before_it_was_emptied": {"height_A": 2.35, "neighbours_A": {"Al": [2.43, 2.43, 2.47, 2.49, 2.49, 2.5, 2.5, 2.52], "Ni": [2.85, 2.85, 2.89, 2.89, 2.9, 2.9]}, "next_atom_beyond_those_A": 4.01, "Voronoi_volume_A3": 11.8}, "nearest_atom_to_that_site_now_A": 2.37, "S_to_that_A": 2.37, "over_the_lowest_form_eV": {"r²SCAN": 1.36}}, {"form": "F", "S": {"height_A": 0.45, "neighbours_A": {"Ni": [2.11, 2.36, 2.41], "Al": [2.28, 2.49, 2.63, 2.74]}, "next_atom_beyond_those_A": 2.79, "Voronoi_volume_A3": 12.8, "from_the_nearest_Ni_site_A": 1.05}, "emptiest_Ni_site_before_it_was_emptied": {"height_A": 0.0, "neighbours_A": {"Al": [2.48, 2.48, 2.52, 2.52, 2.55, 2.55, 2.55, 2.55], "Ni": [2.88, 2.88, 2.88, 2.88, 2.89, 2.89]}, "next_atom_beyond_those_A": 4.04, "Voronoi_volume_A3": 12.3}, "nearest_atom_to_that_site_now_A": 2.35, "S_to_that_A": 4.55, "over_the_lowest_form_eV": {"r²SCAN": 1.36}}, {"form": "G", "S": {"height_A": 0.97, "neighbours_A": {"Al": [2.27, 2.33], "Ni": [2.29, 2.36]}, "next_atom_beyond_those_A": 2.61, "Voronoi_volume_A3": 12.7, "from_the_nearest_Ni_site_A": 1.05}, "emptiest_Ni_site_before_it_was_emptied": {"height_A": 0.0, "neighbours_A": {"Al": [2.48, 2.48, 2.52, 2.52, 2.55, 2.55, 2.55, 2.55], "Ni": [2.88, 2.88, 2.88, 2.88, 2.89, 2.89]}, "next_atom_beyond_those_A": 4.04, "Voronoi_volume_A3": 12.3}, "nearest_atom_to_that_site_now_A": 2.32, "S_to_that_A": 3.12, "over_the_lowest_form_eV": {"r²SCAN": 1.76}}, {"form": "H", "S": {"height_A": 0.13, "neighbours_A": {"Ni": [2.06, 2.07, 2.1], "Al": [2.25, 2.3]}, "next_atom_beyond_those_A": 2.6, "Voronoi_volume_A3": 10.5, "from_the_nearest_Ni_site_A": 1.53}, "emptiest_Ni_site_before_it_was_emptied": {"height_A": 2.35, "neighbours_A": {"Al": [2.43, 2.43, 2.47, 2.49, 2.49, 2.5, 2.5, 2.52], "Ni": [2.85, 2.85, 2.89, 2.89, 2.9, 2.9]}, "next_atom_beyond_those_A": 4.01, "Voronoi_volume_A3": 11.8}, "nearest_atom_to_that_site_now_A": 1.81, "S_to_that_A": 3.99, "over_the_lowest_form_eV": {"r²SCAN": 2.14}}, {"form": "I", "S": {"height_A": 0.51, "neighbours_A": {"Ni": [2.14, 2.32, 2.4], "Al": [2.34, 2.46, 2.66, 2.71, 2.73]}, "next_atom_beyond_those_A": 2.91, "Voronoi_volume_A3": 13.0, "from_the_nearest_Ni_site_A": 1.09}, "antisites": ["Al on Ni, 4.0 Å from the empty site", "Ni on Al, 2.5 Å from the empty site"], "atoms_between_sites": ["Al", "S"], "element_of_the_empty_site": "Ni", "emptiest_Ni_site_before_it_was_emptied": {"height_A": 1.26, "neighbours_A": {"Al": [2.45, 2.45, 2.45, 2.46, 2.51, 2.54, 2.54], "Ni": [2.52, 2.82, 2.85, 2.85, 2.88, 2.88]}, "next_atom_beyond_those_A": 3.54, "Voronoi_volume_A3": 12.0}, "nearest_atom_to_that_site_now_A": 0.31, "S_to_that_A": 4.28, "host_atoms_well_off_their_sites": 2, "over_the_lowest_form_eV": {"r²SCAN": 2.2}}], "main_hops": [{"hop": 1, "between_forms": ["F", "G"], "atoms_that_move_A": [["S", 1.75], ["Al", 0.89]], "S_at_the_top": {"height_A": 0.55, "neighbours_A": {"Ni": [2.16, 2.32, 2.33], "Al": [2.39]}, "next_atom_beyond_those_A": 2.64, "Voronoi_volume_A3": 13.3}, "top_over_its_two_ends_eV": {"r²SCAN": [1.52, 1.12]}, "top_over_the_lowest_form_eV": {"r²SCAN": 2.88}}, {"hop": 2, "between_forms": ["E", "H"], "atoms_that_move_A": [["Ni", 2.85], ["S", 2.7]], "S_at_the_top": {"height_A": 0.06, "neighbours_A": {"Ni": [2.04, 2.11, 2.12], "Al": [2.24, 2.28]}, "next_atom_beyond_those_A": 2.52, "Voronoi_volume_A3": 10.6}, "top_over_its_two_ends_eV": {"r²SCAN": [1.65, 0.87]}, "top_over_the_lowest_form_eV": {"r²SCAN": 3.0}}, {"hop": 3, "between_forms": ["D", "I"], "atoms_that_move_A": [["Ni", 2.35], ["Al", 2.32]], "Ni_at_the_top": {"height_A": 2.46, "neighbours_A": {"Al": [2.33, 2.37, 2.37, 2.43], "Ni": [2.43, 2.49, 2.56, 2.78]}, "next_atom_beyond_those_A": 3.09, "Voronoi_volume_A3": 13.5}, "top_over_its_two_ends_eV": {"r²SCAN": [2.04, 0.86]}, "top_over_the_lowest_form_eV": {"r²SCAN": 3.06}}, {"hop": 4, "between_forms": ["D", "F"], "atoms_that_move_A": [["Ni", 2.95]], "Ni_at_the_top": {"height_A": 0.42, "neighbours_A": {"Al": [2.23, 2.33, 2.36, 2.38], "Ni": [2.34]}, "next_atom_beyond_those_A": 2.89, "Voronoi_volume_A3": 14.8}, "top_over_its_two_ends_eV": {"r²SCAN": [2.13, 1.79]}, "top_over_the_lowest_form_eV": {"r²SCAN": 3.15}}, {"hop": 5, "between_forms": ["B", "C"], "atoms_that_move_A": [["Ni", 2.87]], "Ni_at_the_top": {"height_A": 0.79, "neighbours_A": {"Al": [2.18, 2.28, 2.32, 2.57, 2.72, 2.81], "Ni": [2.78, 2.79]}, "next_atom_beyond_those_A": 3.18, "Voronoi_volume_A3": 14.9}, "top_over_its_two_ends_eV": {"r²SCAN": [2.32, 2.27]}, "top_over_the_lowest_form_eV": {"r²SCAN": 3.17}}], "lowest_route_along_[1-10]": {"hops_in_a_repeat": 10, "repeat_A": {"[1-10]": 4.05, "[11-1]": 0.0}, "highest_hop": 3, "migration_barrier_eV": {"r²SCAN": 3.06, "PBEsol": 2.85, "RPBE": 2.69}}, "lowest_route_along_[11-1]": {"highest_hop": 5, "migration_barrier_eV": {"r²SCAN": 3.17, "PBEsol": 2.9, "RPBE": 2.71}}}], "result": {"in the perfect crystal": {"migration_barrier_eV": {"r²SCAN": 2.67, "PBEsol": 2.5, "RPBE": 2.31}}, "along [1-10]": {"migration_barrier_eV": {"r²SCAN": 3.06, "PBEsol": 2.85, "RPBE": 2.69}}, "along [11-1]": {"migration_barrier_eV": {"r²SCAN": 3.17, "PBEsol": 2.9, "RPBE": 2.71}}, "segregation_energy_eV_negative_if_bound": {"r²SCAN": -1.42, "PBEsol": -1.3, "RPBE": -1.18}, "easiest_top_over_the_lowest_state_in_the_perfect_crystal_eV": {"r²SCAN": 1.64, "PBEsol": 1.54, "RPBE": 1.5}, "easiest_direction_less_the_perfect_crystal_eV": {"r²SCAN": 0.39, "PBEsol": 0.35, "RPBE": 0.38}, "agreement": "The methods agree on the sign. In r²SCAN, PBEsol and RPBE the migration barrier is higher along the boundary. They span 0.04 eV, or 10% of the largest.", "with_the_segregation_energy_counted": {"about": "That difference plus the segregation energy is the change in the activation energy of the flux that this defect carries, while it's dilute and in equilibrium with the perfect crystal. A strongly bound one soon fills its sites, and then gains less. Another defect may carry more.", "easiest_direction_less_the_perfect_crystal_eV": {"r²SCAN": -1.03, "PBEsol": -0.95, "RPBE": -0.81}, "agreement": "The methods agree on the sign. In r²SCAN, PBEsol and RPBE that flux has a lower activation energy along the boundary. They span 0.22 eV, or 21% of the largest."}, "log10_rates": {"about": "The common logarithm of (kT/h) exp(−E/kT), per second, with that migration barrier as E. The prefactor is assumed, and entropies and correlation are left out, so it may be off by a few powers of ten. It's for a defect that is already there.", "at_100_C": {"easiest direction": {"r²SCAN": -28.4, "PBEsol": -25.6, "RPBE": -23.4, "spread": 5.0}, "perfect crystal": {"r²SCAN": -23.2, "PBEsol": -20.9, "RPBE": -18.3, "spread": 4.9}}, "at_400_C": {"easiest direction": {"r²SCAN": -9.8, "PBEsol": -8.2, "RPBE": -7.0, "spread": 2.8}, "perfect crystal": {"r²SCAN": -6.8, "PBEsol": -5.6, "RPBE": -4.1, "spread": 2.7}}}}, "structures": {"of": "S in place of Ni, with one Ni vacancy, at the boundary, relaxed in r²SCAN", "cell_A": [[8.0999, 4.9602, 0.0], [-8.0999, 4.9602, 0.0], [0.0, 0.0, 25.9508]], "boundary_at_z_A": 12.98, "symbols": "Al Al Al Al Al Al Al Al Al Al Al Al Ni Ni Ni Ni Ni Ni Ni Ni Ni Ni Ni Ni Al Al Al Al Al Al Al Al Al Al Al Al Al Al Al Al Al Al Al Al Al Al Al Al Al Al Al Al Al Al Al Al Al Al Al Al Al Al Al Al Al Al Al Al Al Al Al Al Al Al Al Al Al Al Al Al Al Al Al Al Al Al Al Al Al Al Al Al Al Al Al Al Al Al Al Al Ni Ni Ni Ni Ni Ni Ni Ni Ni Ni Ni Ni Ni Ni Ni Ni Ni Ni Ni Ni Ni Ni Ni Ni Ni Ni Ni Ni Ni Ni Ni Ni Ni Ni Ni Ni Ni Ni Ni Ni Ni Ni Ni Ni Ni Ni Ni Ni Ni Ni Ni Ni Ni Ni Ni Ni Ni Ni Ni Ni Ni Ni Ni Ni Ni Ni Ni Ni Ni Ni Ni Ni Ni Ni S", "lowest_form_A": [[-1.01, 5.8, 0.0], [-3.04, 7.44, 1.31], [-3.04, 7.44, 24.64], [3.04, 0.83, 0.0], [1.01, 2.48, 1.31], [1.01, 2.48, 24.64], [3.04, 5.8, 0.0], [1.01, 7.44, 1.31], [1.01, 7.44, 24.64], [7.09, 5.8, 0.0], [5.06, 7.44, 1.31], [5.06, 7.44, 24.64], [-1.01, 8.28, 0.0], [-3.04, 9.89, 1.26], [-3.04, 9.89, 24.69], [3.04, 3.32, 0.0], [1.01, 4.93, 1.26], [1.01, 4.93, 24.69], [3.04, 8.28, 0.0], [1.01, 9.89, 1.26], [1.01, 9.89, 24.69], [7.09, 8.28, 0.0], [5.06, 9.89, 1.26], [5.06, 9.89, 24.69], [-1.01, 9.1, 2.38], [-3.04, 5.79, 3.55], [-1.01, 7.45, 4.72], [-3.04, 9.1, 5.9], [-1.01, 5.78, 7.04], [-3.05, 7.44, 8.23], [-1.01, 9.12, 9.39], [-3.03, 5.77, 10.55], [-1.01, 7.49, 11.59], [-3.06, 9.11, 12.98], [-1.01, 7.49, 14.37], [-3.03, 5.77, 15.4], [-1.01, 9.12, 16.56], [-3.05, 7.44, 17.72], [-1.01, 5.78, 18.91], [-3.04, 9.1, 20.05], [-1.01, 7.45, 21.23], [-3.04, 5.79, 22.4], [-1.01, 9.1, 23.57], [3.04, 4.14, 2.38], [1.01, 0.83, 3.56], [3.04, 2.49, 4.72], [1.01, 4.14, 5.9], [3.04, 0.82, 7.06], [1.01, 2.48, 8.24], [3.04, 4.14, 9.4], [1.01, 0.81, 10.59], [3.03, 2.48, 11.66], [1.11, 4.09, 12.98], [3.03, 2.48, 14.29], [1.01, 0.81, 15.36], [3.04, 4.14, 16.55], [1.01, 2.48, 17.72], [3.04, 0.82, 18.89], [1.01, 4.14, 20.05], [3.04, 2.49, 21.23], [1.01, 0.83, 22.39], [3.04, 4.14, 23.57], [3.04, 9.1, 2.38], [1.01, 5.79, 3.56], [3.04, 7.45, 4.72], [1.01, 9.1, 5.9], [3.03, 5.78, 7.06], [1.02, 7.44, 8.23], [3.03, 9.1, 9.4], [1.0, 5.78, 10.55], [3.04, 7.44, 11.66], [1.03, 9.11, 12.98], [3.04, 7.44, 14.29], [1.0, 5.77, 15.4], [3.03, 9.1, 16.55], [1.02, 7.44, 17.72], [3.03, 5.78, 18.89], [1.01, 9.1, 20.05], [3.04, 7.45, 21.23], [1.01, 5.79, 22.4], [3.04, 9.1, 23.57], [7.09, 9.1, 2.38], [5.07, 5.79, 3.56], [7.09, 7.45, 4.72], [5.07, 9.1, 5.9], [7.09, 5.79, 7.06], [5.07, 7.44, 8.23], [7.09, 9.12, 9.45], [5.06, 5.77, 10.59], [7.09, 7.44, 11.65], [4.96, 9.05, 12.98], [7.08, 7.44, 14.3], [5.06, 5.77, 15.36], [7.09, 9.12, 16.5], [5.07, 7.44, 17.72], [7.09, 5.79, 18.89], [5.07, 9.1, 20.05], [7.09, 7.44, 21.23], [5.07, 5.79, 22.39], [7.09, 9.1, 23.57], [-1.01, 6.61, 2.35], [-3.04, 8.29, 3.58], [-1.01, 4.97, 4.72], [-3.04, 6.63, 5.87], [-1.01, 8.25, 7.09], [-3.04, 9.92, 8.23], [-1.01, 6.63, 9.33], [-3.04, 8.25, 10.62], [-3.13, 6.62, 12.97], [-3.04, 8.25, 15.33], [-1.01, 6.63, 16.62], [-3.04, 9.92, 17.72], [-1.01, 8.25, 18.86], [-3.04, 6.63, 20.08], [-1.01, 4.97, 21.23], [-3.04, 8.29, 22.37], [-1.01, 6.61, 23.6], [3.04, 1.64, 2.35], [1.01, 3.33, 3.58], [3.04, 0.01, 4.73], [1.01, 1.67, 5.88], [3.03, 3.3, 7.08], [1.0, 4.95, 8.24], [3.01, 1.65, 9.39], [1.02, 3.3, 10.6], [3.07, 0.04, 11.7], [0.96, 1.68, 12.97], [3.07, 0.04, 14.25], [1.02, 3.3, 15.35], [3.01, 1.65, 16.56], [1.0, 4.95, 17.71], [3.03, 3.3, 18.87], [1.01, 1.67, 20.07], [3.04, 0.01, 21.22], [1.01, 3.32, 22.37], [3.04, 1.64, 23.6], [3.04, 6.6, 2.35], [1.01, 8.29, 3.58], [3.04, 4.97, 4.73], [1.01, 6.63, 5.87], [3.05, 8.26, 7.08], [1.01, 9.92, 8.23], [3.06, 6.61, 9.39], [1.01, 8.25, 10.62], [3.01, 5.0, 11.7], [1.1, 6.62, 12.97], [3.01, 5.0, 14.25], [1.01, 8.25, 15.33], [3.06, 6.61, 16.56], [1.01, 9.92, 17.72], [3.05, 8.26, 18.87], [1.01, 6.63, 20.08], [3.04, 4.97, 21.22], [1.01, 8.29, 22.37], [3.04, 6.6, 23.6], [7.09, 6.61, 2.35], [5.06, 8.29, 3.58], [7.09, 4.97, 4.74], [5.06, 6.63, 5.88], [7.09, 8.26, 7.09], [5.08, 9.91, 8.24], [7.09, 6.62, 9.4], [5.05, 8.26, 10.6], [7.09, 4.99, 11.72], [5.11, 6.64, 12.97], [7.09, 4.99, 14.23], [5.05, 8.26, 15.35], [7.09, 6.61, 16.55], [5.08, 9.91, 17.71], [7.09, 8.26, 18.86], [5.06, 6.63, 20.08], [7.09, 4.96, 21.21], [5.06, 8.28, 22.37], [7.09, 6.61, 23.6], [-1.01, 5.59, 12.98]], "top_of_the_easiest_route_A": [[-1.01, 5.8, 0.0], [-3.04, 7.44, 1.31], [-3.04, 7.44, 24.64], [3.04, 0.83, 0.0], [1.01, 2.48, 1.31], [1.01, 2.48, 24.64], [3.04, 5.8, 0.0], [1.01, 7.44, 1.31], [1.01, 7.44, 24.64], [7.09, 5.8, 0.0], [5.06, 7.44, 1.31], [5.06, 7.44, 24.64], [-1.01, 8.28, 0.0], [-3.04, 9.89, 1.26], [-3.04, 9.89, 24.69], [3.04, 3.32, 0.0], [1.01, 4.93, 1.26], [1.01, 4.93, 24.69], [3.04, 8.28, 0.0], [1.01, 9.89, 1.26], [1.01, 9.89, 24.69], [7.09, 8.28, 0.0], [5.06, 9.89, 1.26], [5.06, 9.89, 24.69], [-1.02, 9.11, 2.38], [-3.04, 5.8, 3.56], [-1.03, 7.47, 4.7], [-3.06, 9.15, 5.88], [-1.05, 5.82, 7.05], [-3.06, 7.53, 8.2], [-1.09, 9.15, 9.36], [-4.45, 5.25, 11.51], [-1.11, 7.69, 11.55], [-3.03, 9.08, 12.93], [-0.98, 7.4, 14.32], [-3.05, 5.74, 15.41], [-0.98, 9.04, 16.53], [-3.03, 7.4, 17.7], [-1.0, 5.75, 18.91], [-3.02, 9.08, 20.04], [-1.0, 7.43, 21.22], [-3.04, 5.78, 22.39], [-1.01, 9.09, 23.57], [3.03, 4.14, 2.38], [1.01, 0.84, 3.56], [3.03, 2.51, 4.71], [0.99, 4.17, 5.9], [3.04, 0.86, 7.06], [0.98, 2.52, 8.23], [3.08, 4.15, 9.4], [1.0, 0.84, 10.56], [3.08, 2.75, 11.66], [1.09, 4.11, 13.02], [3.04, 2.44, 14.28], [1.05, 0.79, 15.31], [3.06, 4.11, 16.54], [1.03, 2.45, 17.73], [3.04, 0.8, 18.89], [1.03, 4.12, 20.06], [3.05, 2.47, 21.23], [1.02, 0.81, 22.4], [3.04, 4.13, 23.57], [3.04, 9.1, 2.38], [1.0, 5.8, 3.54], [3.03, 7.46, 4.69], [1.01, 9.14, 5.88], [3.0, 5.82, 7.04], [1.02, 7.48, 8.18], [2.98, 9.06, 9.29], [0.98, 5.82, 10.55], [3.0, 7.53, 11.63], [1.02, 9.12, 12.91], [3.09, 7.4, 14.26], [1.07, 5.77, 15.4], [3.06, 9.08, 16.5], [1.04, 7.42, 17.68], [3.07, 5.77, 18.89], [1.02, 9.08, 20.03], [3.05, 7.43, 21.22], [1.02, 5.78, 22.39], [3.04, 9.09, 23.57], [7.08, 9.1, 2.38], [5.06, 5.81, 3.56], [7.08, 7.47, 4.73], [5.06, 9.17, 5.95], [7.08, 5.85, 7.04], [5.05, 7.54, 8.24], [7.05, 9.18, 9.46], [5.04, 5.74, 10.57], [7.1, 7.5, 11.63], [5.15, 8.94, 13.11], [7.12, 7.34, 14.28], [5.1, 5.73, 15.35], [7.12, 9.02, 16.65], [5.09, 7.39, 17.74], [7.11, 5.74, 18.89], [5.07, 9.08, 20.06], [7.1, 7.42, 21.26], [5.07, 5.77, 22.4], [7.09, 9.09, 23.58], [-1.02, 6.62, 2.35], [-3.05, 8.3, 3.57], [-1.03, 5.0, 4.73], [-3.05, 6.68, 5.86], [-1.02, 8.33, 7.04], [-3.07, 10.03, 8.17], [-0.94, 6.7, 9.26], [-3.07, 6.99, 10.52], [-3.08, 6.62, 13.05], [-0.97, 4.85, 14.45], [-3.02, 8.22, 15.32], [-1.0, 6.53, 16.59], [-3.0, 9.87, 17.7], [-0.99, 8.21, 18.85], [-3.03, 6.6, 20.07], [-1.0, 4.95, 21.23], [-3.03, 8.27, 22.37], [-1.01, 6.6, 23.59], [3.04, 1.65, 2.35], [1.0, 3.34, 3.58], [3.04, 0.03, 4.73], [1.02, 1.7, 5.87], [3.01, 3.35, 7.07], [0.97, 5.0, 8.26], [2.92, 1.63, 9.38], [1.03, 3.33, 10.59], [1.02, 1.69, 12.92], [3.08, 0.0, 14.04], [1.03, 3.28, 15.36], [3.03, 1.62, 16.57], [1.05, 4.93, 17.74], [3.05, 3.28, 18.88], [1.02, 1.65, 20.09], [3.04, -0.0, 21.22], [1.02, 3.32, 22.38], [3.04, 1.64, 23.6], [3.03, 6.61, 2.35], [1.01, 8.3, 3.56], [3.02, 4.99, 4.72], [0.98, 6.66, 5.84], [3.03, 8.27, 7.01], [0.99, 9.97, 8.22], [3.06, 6.61, 9.38], [0.94, 8.28, 10.52], [2.98, 5.14, 11.74], [1.08, 6.65, 12.96], [3.07, 4.96, 14.24], [1.06, 8.26, 15.26], [3.1, 6.6, 16.55], [1.03, 9.89, 17.67], [3.05, 8.24, 18.85], [1.03, 6.61, 20.06], [3.06, 4.96, 21.21], [1.02, 8.27, 22.36], [3.04, 6.6, 23.6], [7.09, 6.61, 2.36], [5.06, 8.3, 3.6], [7.08, 4.99, 4.73], [5.04, 6.68, 5.89], [7.07, 8.3, 7.09], [5.06, 10.07, 8.47], [7.02, 6.65, 9.39], [5.01, 8.26, 10.62], [7.12, 5.11, 11.72], [5.1, 6.56, 12.9], [7.11, 4.92, 14.21], [5.12, 8.21, 15.42], [7.12, 6.53, 16.57], [5.06, 9.88, 17.73], [7.11, 8.21, 18.93], [5.09, 6.6, 20.09], [7.1, 4.95, 21.22], [5.07, 8.27, 22.38], [7.09, 6.6, 23.61], [-1.03, 5.56, 12.43]]}, "notes_on_the_results": {"doubts": ["For S in place of Ni, with one Ni vacancy, at the boundary: in this narrow cell it can travel through its periodic image, by a closed row of displaced atoms or by leaving a part of itself behind, which is no lone defect's route. Such forms, and the hops whose proposed paths do so, were set aside. ", "For S in place of Ni, with one Ni vacancy, at the boundary: at its highest point along [11-1] the two sides have sheared by 0.4 Å, which one defect couldn't do to a wide boundary, so that barrier may depend on the cell's width.", "For S in place of Ni, with one Ni vacancy, at the boundary: its route along [1-10] passes a form with an atom on another element's site, and such routes weren't sought systematically.", "For S in place of Ni, with one Ni vacancy, at the boundary: its route along [11-1] passes a form with an atom on another element's site, and such routes weren't sought systematically."]}, "run_times": ["search for forms and paths on the learned potential PET-MAD, 3 runs (127 to 175 atoms): 33 to 7,122 s each on 16 vCPUs (AMD EPYC, AMD EPYC 9755, Intel Xeon).", "r²SCAN relaxations of forms, paths and saddles in the DFT code, 82 runs (127 to 175 atoms): 77 to 12,260 s each on 8 vCPUs (AMD EPYC, AMD EPYC 9755, Intel Xeon).", "search for forms and paths on the learned potential PET-MAD, 24 runs (127 to 175 atoms): 2 to 1,479 s each on 8 vCPUs (AMD EPYC, AMD EPYC 9755, Intel Xeon).", "r²SCAN single point, with a search for lower electronic states, in the DFT code, 18 runs (127 to 175 atoms): 35 to 63 s each on one H100.", "PBEsol stresses of the perfect crystal, for its lattice, in the DFT code (2 atoms): 5 s on 16 vCPUs (AMD EPYC).", "PBEsol single point, with a search for lower electronic states, in the DFT code, 7 runs (127 to 175 atoms): 23 to 33 s each on one H100.", "RPBE stresses of the perfect crystal, for its lattice, in the DFT code (2 atoms): 7 s on 16 vCPUs (AMD EPYC).", "RPBE single point, with a search for lower electronic states, in the DFT code, 8 runs (127 to 175 atoms): 18 to 27 s each on one H100.", "r²SCAN single point, with a search for lower electronic states, in the DFT code, 2 runs (128 to 176 atoms): 32 to 45 s each on one H200.", "PBEsol single point, with a search for lower electronic states, in the DFT code, 2 runs (128 to 176 atoms): 20 to 24 s each on one H200.", "RPBE single point, with a search for lower electronic states, in the DFT code (176 atoms): 21 s on one H200.", "r²SCAN relaxations of forms, paths and saddles in the DFT code, 2 runs (127 atoms): 9 to 20 s each on one H100.", "force constants on the learned potential PET-MAD, from which DFT's optimiser starts (127 atoms): 69 s on 8 vCPUs (AMD EPYC 9755)."]}